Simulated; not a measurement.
{"formula": "Sr2Pt4Al3Ge", "space_group": "P-4m2", "property": "electric field gradients and quadrupole couplings", "method": {"name": "r²SCAN", "program": "dft", "known_error": "These runs use's own PAW data, which differ from the ground state's."}, "notes": ["The gradients are for atoms at rest. Vzz is the tensor's principal value of largest size. A coupling is the size of eQVzz/h, for the isotope's tabulated quadrupole moment Q (Stone, IAEA, INDC(NDS)-0833, 2021). A site's number counts its element's sites in the structure's order.", "Spin–orbit coupling is left out, which can move the gradients at and beside Pt. In our tests it moved some heavy elements' by next to nothing, and Bi's in Bi₂Se₃ by over half."], "caution": "Some of these results are doubtful; see the notes after them.", "values": {"sites": {"Sr": {"Vzz_1e21_V_per_m2": 1.69, "asymmetry": 0.61, "isotope": "87Sr", "quadrupole_coupling_size_MHz": 12.5, "highest_NQR_line_MHz": 2.01}, "Pt1": {"Vzz_1e21_V_per_m2": 24.2, "asymmetry": 0.0, "Vzz_axis": "along c"}, "Pt2": {"Vzz_1e21_V_per_m2": 23.6, "asymmetry": 0.0, "Vzz_axis": "along c"}, "Pt3": {"Vzz_1e21_V_per_m2": 10.2, "asymmetry": 0.34, "Vzz_axis": "at right angles to c"}, "Al1": {"Vzz_1e21_V_per_m2": -0.16, "asymmetry": 0.0, "isotope": "27Al", "quadrupole_coupling_size_MHz": 0.578, "highest_NQR_line_MHz": 0.173}, "Al2": {"Vzz_1e21_V_per_m2": -1.24, "asymmetry": 0.03, "isotope": "27Al", "quadrupole_coupling_size_MHz": 4.4, "highest_NQR_line_MHz": 1.32}, "Ge": {"Vzz_1e21_V_per_m2": -2.42, "asymmetry": 0.0, "isotope": "73Ge", "quadrupole_coupling_size_MHz": 11.5, "highest_NQR_line_MHz": 1.91}}}, "structure": {"cell": {"a": 4.445, "c": 9.957}, "sites": [["Sr", "2g", 0, 0.5, 0.2476], ["Pt", "1a", 0, 0, 0], ["Pt", "1b", 0.5, 0.5, 0], ["Pt", "2g", 0, 0.5, 0.6263], ["Al", "1c", 0.5, 0.5, 0.5], ["Al", "2g", 0, 0.5, 0.8791], ["Ge", "1d", 0, 0, 0.5]], "relaxed_in": "r²SCAN", "starting_structure": "a calculated one from the Alexandria database"}, "ground_state": {"method": "r²SCAN", "program": "dft", "energy_above_hull_meV_per_atom": 51, "magnetic_order": "none"}, "notes_on_the_results": {"notes": ["By Löwdin's projections in the DFT code, Pt1's d orbitals hold 9.11 electrons, and dxy + dx²−y² − (dxz + dyz)/2 − dz² is −0.09, with z along the axis of Vzz; Pt2's d orbitals hold 9.11 electrons, and dxy + dx²−y² − (dxz + dyz)/2 − dz² is −0.08, with z along the axis of Vzz; Pt3's d orbitals hold 9.04 electrons, and dxy + dx²−y² − (dxz + dyz)/2 − dz² is 0.00, with z along the axis of Vzz. These counts move charge from anions to cations, so they compare only between sites with like neighbours, and to about 0.03 electron. A positive imbalance makes Vzz more positive, but uneven p orbitals, which aren't counted, often outweigh it.", "The gradient at Pt1, Pt2 and Pt3 is what is left of large parts that cancel.", "At Sr, Al1, Al2 and Ge, a coarser mesh of k-points may change the gradient by up to a quarter, or by 0.04 × 10²¹ V/m² where it is small.", "We haven't compared a gradient at Pt1, Pt2 and Pt3 with measurement, so the known error doesn't cover it."]}, "run_times": {"this_property": ["r²SCAN single point with electric field gradients (10 atoms, 1,944 k-points): 2.8 min on 4 vCPUs (Intel Xeon).", "r²SCAN single point with electric field gradients on a coarser k-mesh as a check (10 atoms, 968 k-points): 95 s on 4 vCPUs (Intel Xeon).", "r²SCAN single point (10 atoms, 432 k-points): 38 s on 4 vCPUs (AMD EPYC).", "Together these used 20 vCPU-minutes."]}}